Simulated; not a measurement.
{"material": "amorphous SiO₂/largely crystalline HfO₂ with an oxide layer of 50% Ge and 50% Sr, at 3.6×10¹⁴ cations/cm²", "family": "thinner and thicker dipole layers between amorphous silica and largely crystalline hafnia", "design": {"dopant": "Sr", "codopant": "Ge", "share": 50, "cations": 4}, "added_cations_1e14_per_cm2": {"Ge": 1.81, "Sr": 1.81}, "method": "Learned potentials made this structure. NEP89 quenched the two films, and PET-MAD relaxed them, and then, with every mass set to 25 u, melted the middle of the stack at 5000 K, held it at 3200 K for 4.5 ps, cooled it to 1400 K in 9 ps and then to 100 K, and relaxed it. r²SCAN at 500 eV (PAW, Γ point, dipole correction) then relaxed it for up to 12 steps, towards 0.12 eV/Å. Atoms tagged 0 stayed where the potentials put them, and those tagged 2 moved as one body. The undoped stacks' and crystalline oxides' values were calculated beforehand in the DFT code, with the same PAW files. A threshold shift is the vacuum step of a blank, which is the same stack with a layer of HfO₂, less this stack's. The blank's layer has as many cations as this one. What HSE06 adds to the blank is taken from a blank with eight. No cell was tested for whether bonds still join the silica to the hafnia.", "check_against_measurements": "At this dose the method failed its check. With La, Al and Y, mean shifts from the blank were 0.165 V off, where predicting no shift gives 0.166, though the three came out in the measured order. From the stack with no layer, which wasn't the check's zero, they were 0.05 V off. The measured values were interpolated or scaled from other doses, and the other elements and quantities are unchecked at this one. No measured shift was compared for Ge. Measured with Sr alone, in other stacks: the most negative of five caps of unknown dose (Kirsch et al., Applied Physics Letters, 2008), whose shifts were 0.25 to 0.6 V in size (Sivasubramani et al., VLSI Symposium 2007).", "limits": "There is no silicon channel, gate metal or fixed charge, and the layer was put at the interface by hand. The potentials have no explicit long-range electrostatics. PET-MAD's energies favour large dipoles more than r²SCAN's do, so it probably exaggerates differences between layers. The slab's free faces can set its gap. The melt's height is fixed by an assumed volume for each oxide, which the added thickness mostly repeats.", "note": "This is one small glass. Its step scatters from glass to glass by 0.6 to 1.2 V, depending on the layer, so only the mean of many is a prediction. A state's shares are as the DFT code divides it among the atoms, and another division would give other shares.", "zero_of_the_shifts": "The blank only adds HfO₂ to HfO₂, which should shift nothing, yet its vacuum step lies 0.21 ± 0.05 V from that of the stack with no layer, for an unknown cause. So the zero of these shifts is unsure by about that much, and those from the blank were mostly more negative than the measured ones.", "threshold_shift_of_all_cells_V": {"mean": -0.44, "standard_error": 0.072, "cells": 128, "mean_from_the_stack_with_no_layer": -0.226}, "r2SCAN": {"vacuum_step_hafnia_less_silica_eV": -0.086, "slab_gap_eV": 3.675, "highest_filled_state_shares": {"Si": 0.0, "O": 0.95, "Hf": 0.05, "Sr": 0.0, "Ge": 0.0}, "lowest_empty_state_shares": {"Si": 0.05, "O": 0.61, "Hf": 0.22, "Sr": 0.03, "Ge": 0.09}, "threshold_shift_V": -1.354, "largest_force_left_eV_per_angstrom": 0.066, "dopants": {"Ge": {"effective_coordination_number": 4.19, "oxygen_bond_angstrom": 1.796, "share_of_its_oxygens_on_Si": 0.22, "share_of_its_oxygens_on_Hf": 0.78}, "Sr": {"effective_coordination_number": 5.62, "oxygen_bond_angstrom": 2.567, "share_of_its_oxygens_on_Si": 0.31, "share_of_its_oxygens_on_Hf": 0.85}}, "Si_O_Si_bridges": 44, "oxygens_on_one_Si": 8, "O_O_bonds": 0}, "structure_from_the_learned_potentials": {"cell_angstrom": [10.5, 10.5, 28.0], "elements": "Si Si Si O O Si O Si O O O O O Si O Si O Si O O O Si O O Si O O O O O Si Si Si O Si Si O Si O O O O Si O Si O O O O O Si Si O O O Si Si O O O Si O O Si O O O O O O O O O O Hf O Hf Hf Hf O O Hf O O O O O O Hf Hf O Hf Hf O O Hf Hf O O Hf Hf Hf O O O Hf O Hf O Hf Hf O O O O O Hf O O Hf O O O O O O O O O O Hf O O O O O Hf O O Hf O O O Hf Sr O O O O O Sr Ge Ge O", "tags": "0111111110000101010111011111001000110011111001111100000000010000100101112111222211211221122121221212212121112212111211221111212112112221212222211111111111", "positions_angstrom": [[6.223, 4.49, 6.618], [6.067, 4.195, 9.716], [8.526, 2.494, 10.563], [4.818, 4.678, 12.525], [9.174, 7.022, 12.566], [1.364, 5.839, 10.692], [0.928, 5.092, 9.329], [10.028, 5.75, 13.045], [0.581, 5.222, 11.96], [4.187, 0.811, 5.967], [7.568, 8.087, 6.069], [6.368, 3.982, 8.146], [7.666, 4.291, 5.87], [4.147, 9.59, 11.16], [9.73, 7.758, 7.55], [1.969, 2.536, 13.291], [4.166, 2.169, 8.162], [6.572, 10.234, 12.572], [9.373, 4.705, 7.804], [8.912, 1.647, 11.889], [2.774, 3.122, 12.032], [10.063, 0.601, 12.541], [4.89, 8.663, 6.422], [9.131, 4.486, 13.493], [7.646, 7.52, 12.536], [5.825, 5.771, 9.969], [7.24, 7.61, 10.977], [6.972, 10.457, 10.975], [3.679, 10.112, 8.261], [10.27, 10.38, 7.278], [7.456, 0.119, 9.405], [9.988, 9.17, 8.292], [6.169, 7.696, 6.878], [6.127, 0.39, 8.443], [6.02, 7.37, 9.964], [3.764, 4.216, 11.395], [9.416, 6.224, 5.521], [9.2, 7.764, 6.015], [9.782, 3.397, 10.185], [2.944, 5.519, 10.892], [1.346, 3.651, 14.36], [1.031, 7.41, 10.813], [1.129, 9.012, 10.592], [8.571, 9.499, 8.969], [10.389, 3.931, 8.817], [4.389, 0.578, 10.494], [8.252, 1.526, 9.318], [2.899, 1.825, 14.45], [2.55, 9.462, 11.219], [7.519, 9.022, 13.109], [9.216, 4.729, 6.174], [3.746, 9.859, 6.641], [6.428, 7.874, 8.502], [5.076, 3.48, 6.012], [2.205, 9.547, 6.1], [0.645, 10.102, 5.944], [0.906, 2.618, 6.275], [0.977, 9.071, 8.912], [0.717, 1.18, 5.473], [4.675, 3.54, 10.242], [3.995, 2.358, 6.541], [5.842, 6.102, 6.58], [2.51, 2.918, 6.149], [4.596, 0.791, 8.924], [0.885, 1.529, 12.687], [0.59, 2.769, 7.895], [10.373, 3.712, 5.598], [10.498, 9.912, 11.419], [10.183, 8.895, 5.249], [6.672, 6.58, 13.403], [4.994, 9.722, 12.551], [4.728, 8.246, 10.43], [9.814, 4.553, 20.928], [5.079, 8.385, 17.959], [7.643, 4.647, 17.503], [3.144, 7.03, 14.007], [1.065, 0.418, 21.221], [6.314, 8.326, 22.318], [2.81, 3.08, 22.321], [6.314, 9.8, 20.929], [6.336, 6.182, 16.952], [9.824, 1.768, 18.562], [6.313, 1.828, 20.736], [0.999, 0.47, 19.017], [4.292, 5.739, 19.005], [4.562, 1.783, 22.694], [1.063, 1.788, 22.694], [4.542, 1.092, 18.838], [6.5, 1.724, 18.538], [9.813, 3.082, 22.321], [2.815, 9.803, 20.935], [9.751, 6.862, 18.513], [6.31, 3.078, 22.32], [0.324, 7.883, 16.989], [1.064, 7.036, 22.694], [9.816, 8.331, 22.323], [1.72, 7.287, 15.399], [2.814, 1.83, 20.735], [2.269, 1.011, 16.855], [4.563, 0.416, 21.22], [4.561, 5.665, 21.214], [8.02, 0.013, 15.516], [6.316, 7.076, 20.732], [2.952, 6.397, 16.745], [8.059, 1.783, 22.692], [0.962, 9.805, 17.094], [5.844, 3.607, 17.85], [2.523, 1.967, 18.701], [8.064, 7.033, 22.687], [1.063, 5.67, 21.218], [4.462, 4.905, 17.185], [1.059, 4.23, 22.747], [3.025, 3.396, 17.068], [8.086, 3.674, 15.729], [4.969, 4.69, 15.22], [4.562, 4.224, 22.742], [9.94, 4.261, 15.414], [1.163, 6.296, 19.066], [9.819, 1.832, 20.737], [2.814, 8.329, 22.321], [0.255, 6.151, 14.477], [0.256, 2.676, 16.369], [6.984, 8.874, 15.917], [8.093, 0.617, 19.155], [8.062, 4.226, 22.743], [8.229, 5.648, 19.122], [9.816, 9.803, 20.934], [8.212, 8.123, 18.181], [8.255, 2.986, 18.429], [6.312, 4.55, 20.929], [2.932, 7.255, 18.669], [9.598, 0.273, 16.881], [4.565, 7.031, 22.687], [2.812, 7.08, 20.734], [9.824, 7.082, 20.735], [1.885, 9.228, 15.387], [8.062, 5.665, 21.216], [2.552, 9.073, 18.078], [2.81, 4.552, 20.932], [8.063, 0.415, 21.221], [4.566, 9.473, 22.746], [8.062, 9.475, 22.746], [1.066, 9.478, 22.751], [4.819, 6.065, 13.904], [6.886, 3.351, 13.668], [7.216, 3.503, 10.721], [9.548, 5.461, 16.959], [6.687, 0.998, 16.65], [6.779, 0.844, 13.729], [9.494, 0.156, 13.969], [4.373, 10.15, 16.499], [6.656, 7.912, 17.437], [1.987, 2.516, 15.87], [0.909, 3.014, 18.894]]}, "structure_after_r2SCAN": {"cell_angstrom": [10.5, 10.5, 28.0], "elements": "Si Si Si O O Si O Si O O O O O Si O Si O Si O O O Si O O Si O O O O O Si Si Si O Si Si O Si O O O O Si O Si O O O O O Si Si O O O Si Si O O O Si O O Si O O O O O O O O O O Hf O Hf Hf Hf O O Hf O O O O O O Hf Hf O Hf Hf O O Hf Hf O O Hf Hf Hf O O O Hf O Hf O Hf Hf O O O O O Hf O O Hf O O O O O O O O O O Hf O O O O O Hf O O Hf O O O Hf Sr O O O O O Sr Ge Ge O", "tags": "0111111110000101010111011111001000110011111001111100000000010000100101112111222211211221122121221212212121112212111211221111212112112221212222211111111111", "positions_angstrom": [[6.223, 4.49, 6.618], [6.091, 4.18, 9.719], [8.541, 2.475, 10.558], [4.841, 4.512, 12.482], [9.216, 6.887, 12.547], [1.421, 5.786, 10.656], [0.949, 5.079, 9.281], [10.064, 5.596, 13.002], [0.628, 5.146, 11.895], [4.187, 0.811, 5.967], [7.568, 8.087, 6.069], [6.368, 3.982, 8.146], [7.666, 4.291, 5.87], [4.167, 9.554, 11.156], [9.73, 7.758, 7.55], [2.03, 2.397, 13.174], [4.166, 2.169, 8.162], [6.603, 10.113, 12.561], [9.373, 4.705, 7.804], [8.914, 1.589, 11.86], [2.796, 2.976, 11.888], [10.077, 0.521, 12.472], [4.89, 8.663, 6.422], [9.186, 4.308, 13.396], [7.692, 7.39, 12.489], [5.817, 5.748, 9.969], [7.304, 7.543, 10.928], [6.984, 10.386, 10.966], [3.679, 10.112, 8.261], [10.27, 10.38, 7.278], [7.452, 0.108, 9.406], [9.988, 9.17, 8.292], [6.169, 7.696, 6.878], [6.127, 0.39, 8.443], [6.043, 7.34, 9.961], [3.788, 4.11, 11.338], [9.416, 6.224, 5.521], [9.2, 7.764, 6.015], [9.791, 3.382, 10.177], [2.99, 5.421, 10.831], [1.499, 3.505, 14.267], [1.111, 7.36, 10.771], [1.159, 8.963, 10.574], [8.571, 9.499, 8.969], [10.389, 3.931, 8.817], [4.407, 0.548, 10.492], [8.242, 1.517, 9.312], [2.958, 1.579, 14.261], [2.57, 9.433, 11.207], [7.545, 8.886, 13.08], [9.216, 4.729, 6.174], [3.746, 9.859, 6.641], [6.428, 7.874, 8.502], [5.076, 3.48, 6.012], [2.205, 9.547, 6.1], [0.645, 10.102, 5.944], [0.906, 2.618, 6.275], [0.977, 9.071, 8.912], [0.717, 1.18, 5.473], [4.718, 3.47, 10.184], [3.995, 2.358, 6.541], [5.842, 6.102, 6.58], [2.51, 2.918, 6.149], [4.596, 0.791, 8.924], [0.884, 1.459, 12.577], [0.59, 2.769, 7.895], [10.373, 3.712, 5.598], [10.496, 9.834, 11.361], [10.183, 8.895, 5.249], [6.707, 6.425, 13.3], [5.016, 9.653, 12.542], [4.753, 8.215, 10.421], [9.994, 4.141, 20.802], [5.24, 7.966, 17.866], [7.817, 4.258, 17.392], [3.246, 6.753, 13.888], [1.245, 0.006, 21.095], [6.494, 7.914, 22.192], [2.99, 2.668, 22.194], [6.494, 9.388, 20.803], [6.519, 5.805, 16.82], [9.976, 1.385, 18.456], [6.493, 1.416, 20.61], [1.174, 0.081, 18.88], [4.463, 5.339, 18.881], [4.742, 1.371, 22.567], [1.244, 1.376, 22.567], [4.708, 0.689, 18.72], [6.663, 1.365, 18.454], [9.994, 2.67, 22.195], [2.995, 9.391, 20.809], [9.928, 6.471, 18.404], [6.491, 2.666, 22.194], [0.475, 7.535, 16.895], [1.244, 6.624, 22.568], [9.997, 7.919, 22.196], [1.857, 6.96, 15.314], [2.994, 1.418, 20.609], [2.432, 0.652, 16.705], [4.744, 0.004, 21.094], [4.741, 5.252, 21.088], [8.137, -0.301, 15.448], [6.497, 6.664, 20.605], [3.145, 6.039, 16.608], [8.24, 1.371, 22.566], [1.112, 9.449, 16.98], [6.013, 3.229, 17.733], [2.689, 1.583, 18.581], [8.245, 6.621, 22.561], [1.243, 5.257, 21.092], [4.631, 4.52, 17.069], [1.24, 3.818, 22.621], [3.2, 3.024, 16.947], [8.26, 3.282, 15.619], [5.141, 4.337, 15.106], [4.742, 3.812, 22.616], [10.081, 3.944, 15.279], [1.35, 5.907, 18.927], [10.0, 1.42, 20.611], [2.994, 7.916, 22.194], [0.322, 5.932, 14.418], [0.416, 2.333, 16.193], [7.123, 8.53, 15.84], [8.261, 0.233, 19.027], [8.242, 3.814, 22.617], [8.408, 5.256, 18.999], [9.996, 9.391, 20.808], [8.385, 7.736, 18.078], [8.422, 2.609, 18.33], [6.493, 4.138, 20.802], [3.124, 6.878, 18.554], [9.742, -0.075, 16.764], [4.745, 6.619, 22.561], [2.992, 6.668, 20.608], [10.004, 6.67, 20.608], [1.998, 8.89, 15.26], [8.242, 5.253, 21.09], [2.719, 8.686, 17.926], [2.991, 4.14, 20.806], [8.244, 0.002, 21.094], [4.746, 9.061, 22.619], [8.242, 9.063, 22.62], [1.246, 9.066, 22.624], [4.926, 5.826, 13.91], [6.942, 3.118, 13.638], [7.245, 3.494, 10.711], [9.723, 5.085, 16.848], [6.811, 0.637, 16.578], [6.832, 0.681, 13.731], [9.544, 0.018, 13.882], [4.552, 9.779, 16.465], [6.83, 7.524, 17.341], [2.139, 2.172, 15.757], [1.079, 2.619, 18.761]]}, "run_times": ["melt and quench of 2 cells with the learned potential PET-MAD, 64 runs (154 atoms): 1,842 to 5,367 s each on 4 vCPUs (AMD EPYC, Intel Xeon).", "r²SCAN relaxation, 128 runs (154 atoms): 109 to 813 s each on 16 vCPUs (AMD EPYC, Intel Xeon).", "HSE06 single point, 4 runs (154 atoms): 447 to 645 s each on 16 vCPUs (AMD EPYC)."]}